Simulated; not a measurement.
{"formula": "CsRbAs", "space_group": "Pmma", "property": "orbital make-up of the electronic states", "method": {"name": "r²SCAN+rVV10, with Löwdin's projections of the states", "program": "our DFT code", "known_error": "In our tests on 61 crystals, our DFT code and VASP agreed within 0.05 eV on a centre and 1 point on a share nine times in ten, but another choice of orbitals often changes a share by 10 to 60% of itself, and typically moves a centre by 0.1 eV, or by 0.3 for an early metal's d and 0.7 for a metal's p."}, "notes": ["Our DFT code projects the states on free atoms' orbitals, made orthogonal by Löwdin's method, and our own script averages over energy, so counts and shares are approximate.", "A shell's centre is the mean energy of the middle 80% of its filled states, over all its element's atoms, and its marks are the means around their 10% and 90% points. Its count includes its share of the bonds, so a formally empty shell has one too.", "Energies are from the Fermi level, and states are counted down to −17 eV. A shell may have gaps between its marks, so its centre is a mean and needn't be a level. Weight in a distant band can pull a mark far out, and the centre too.", "Densities of states are of both spins, and are converged to about 5%, except beside narrow peaks and in dips. Those at the Fermi level are averaged over about 0.1 eV, so beside a steep edge they take in its tail.", "The empty d shells of Cs and Rb aren't projected on, though those of Ca, Sr and Ba are. So the other atoms' figures take in part of that weight, and can read up to about a fifth higher than they would beside one of those three.", "The rest of the states lies in shells that aren't named, such as most elements' outer s, or in no orbital, as between the atoms. Most metals' empty p shells aren't projected on, so their neighbours' counts and shares take in part of that weight.", "These states are calculated without spin–orbit coupling, which would split Cs 5p and Rb 4p."], "caution": "The crystal's structure or ground state is in some doubt; see the notes after the results.", "values": {"filled_shells": {"Cs 5p": {"electrons_per_atom": 6.0, "centre_eV": -9.9, "lower_mark_eV": -10.2, "upper_mark_eV": -9.6}, "Rb 4p": {"electrons_per_atom": 6.0, "centre_eV": -12.79, "lower_mark_eV": -13.2, "upper_mark_eV": -12.5}, "As 4s": {"electrons_per_atom": 1.8, "centre_eV": -9.46, "lower_mark_eV": -11.9, "upper_mark_eV": -8.2}, "As 4p": {"electrons_per_atom": 4.4, "centre_eV": -1.32, "lower_mark_eV": -3.7, "upper_mark_eV": -0.3}}, "states_at_the_fermi_level_per_eV_per_atom": 0.35, "mean_states_per_eV_per_atom_in_ranges_from_the_fermi_level": {"−1.5 to 0 eV": 0.67, "−0.3 to 0 eV": 0.51, "0 to 0.3 eV": 0.31, "0 to 1.5 eV": 0.25}, "shares_at_the_fermi_level_percent": {"As 4p": 85, "the rest": 15}, "states_at_the_fermi_level_per_eV_per_atom_of_its_element": {"As 4s": 0.001, "As 4p": 0.89}}, "structure": {"cell": {"a": 14.935, "b": 5.617, "c": 9.172}, "sites": [["Cs", "2e", 0.25, 0, 0.1194], ["Cs", "4i", 0.0428, 0, 0.7911], ["Rb", "2f", 0.25, 0.5, 0.7825], ["Rb", "4j", 0.1259, 0.5, 0.4095], ["As", "2e", 0.25, 0, 0.5313], ["As", "4j", 0.0766, 0.5, 0.039]], "relaxed_in": "r²SCAN+rVV10", "starting_structure": "a calculated one from the Alexandria database"}, "ground_state": {"method": "r²SCAN+rVV10", "program": "our DFT code", "energy_above_hull_meV_per_atom": 48, "magnetic_order": "ferromagnetic", "kind_of_order_is_decided_in_this_method": false}, "notes_on_the_results": {"notes": ["Within 1.5 eV of the Fermi level the density of states, per eV and atom and averaged over about 0.1 eV, is highest (1.68) at −0.55 eV. It stays above half of that from −0.88 to −0.38 eV. Unaveraged, it is under 0.002, as in a gap or a very light band, from about −1.62 to −1.37 eV.", "The remaining notes are on the crystal's structure and ground state.", "The magnetic order is undecided, since a rougher run with opposed spins, which are slight within the atomic spheres, ended near or below parallel spins and wasn't followed up. DFT often gives a metal weak moments that the real one lacks, so this one's may not be real."]}, "run_times": {"this_property": ["Our DFT code, r²SCAN+rVV10 single point with density of states (18 atoms, 84 k-points, 420-point k-mesh for the density of states, spin-polarised): 1.9 min on 16 vCPUs (AMD EPYC)."]}}